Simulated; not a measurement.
{"formula": "Ti2Ir3Zn2", "space_group": "C2/m", "property": "orbital make-up of the electronic states", "method": {"name": "r²SCAN, with Löwdin's projections of the states", "program": "our DFT code", "known_error": "In our tests on 61 crystals, our DFT code and VASP agreed within 0.05 eV on a centre and 1 point on a share nine times in ten, but another choice of orbitals often changes a share by 10 to 60% of itself, and typically moves a centre by 0.1 eV, or by 0.3 for an early metal's d and 0.7 for a metal's p."}, "notes": ["Our DFT code projects the states on free atoms' orbitals, made orthogonal by Löwdin's method, and our own script averages over energy, so counts and shares are approximate.", "A shell's centre is the mean energy of the middle 80% of its filled states, over all its element's atoms, and its marks are the means around their 10% and 90% points. Its count includes its share of the bonds, so a formally empty shell has one too.", "In our tests against measurement (in arXiv:1505.05245 and arXiv:2007.11150), r²SCAN put the d states of Zn and Cd 1.6 to 3.2 eV too high.", "Energies are from the Fermi level, and states are counted down to −12 eV, or −17 for Ti 3d and Zn 3d. A shell may have gaps between its marks, so its centre is a mean and needn't be a level. Weight in a distant band can pull a mark far out, and the centre too.", "Densities of states are of both spins, and are converged to about 5%, except beside narrow peaks and in dips. Those at the Fermi level are averaged over about 0.1 eV, so beside a steep edge they take in its tail.", "The rest of the states lies in shells that aren't named, such as most elements' outer s, or in no orbital, as between the atoms. Most metals' empty p shells aren't projected on, so their neighbours' counts and shares take in part of that weight.", "These states are calculated without spin–orbit coupling, which would split Ir 5d."], "values": {"filled_shells": {"Ti 3d": {"electrons_per_atom": 2.9, "centre_eV": -2.8, "lower_mark_eV": -5.3, "upper_mark_eV": -0.6}, "Ir 5d": {"electrons_per_atom": 8.1, "centre_eV": -3.14, "lower_mark_eV": -5.3, "upper_mark_eV": -1.2}, "Zn 3d": {"electrons_per_atom": 10.0, "centre_eV": -7.31, "lower_mark_eV": -7.8, "upper_mark_eV": -6.5}}, "states_at_the_fermi_level_per_eV_per_atom": 0.45, "mean_states_per_eV_per_atom_in_ranges_from_the_fermi_level": {"−1.5 to 0 eV": 0.59, "−0.3 to 0 eV": 0.44, "0 to 0.3 eV": 0.33, "0 to 1.5 eV": 0.56}, "shares_at_the_fermi_level_percent": {"Ti 3d": 35, "Ir 5d": 33, "Zn 3d": 1, "the rest": 30}, "states_at_the_fermi_level_per_eV_per_atom_of_its_element": {"Ti 3d": 0.56, "Ir 5d": 0.35, "Zn 3d": 0.016}}, "structure": {"cell": {"a": 7.512, "b": 4.371, "c": 7.233, "beta": 118.98}, "sites": [["Ti", "4i", 0.2591, 0, 0.8402], ["Ir", "2a", 0, 0, 0], ["Ir", "4i", 0.4514, 0, 0.2515], ["Zn", "4i", 0.1869, 0, 0.4058]], "relaxed_in": "r²SCAN", "starting_structure": "a calculated one from the Alexandria database"}, "ground_state": {"method": "r²SCAN", "program": "our DFT code", "energy_above_hull_meV_per_atom": 95, "magnetic_order": "none"}, "notes_on_the_results": {"notes": ["Within 1.5 eV of the Fermi level the density of states, per eV and atom and averaged over about 0.1 eV, is highest (1.35) at the upper end of that range. Within 1.5 eV of the Fermi level it is lowest (0.18) at +0.45 eV."]}, "run_times": {"this_property": ["Our DFT code, r²SCAN single point with density of states (7 atoms, 10×10×10 k-mesh, 18×18×18 k-mesh for the density of states): 44 s on 16 vCPUs (AMD EPYC)."]}}